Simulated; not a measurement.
{"formula": "SrSn(PO4)2", "space_group": "C2/c", "property": "point defect", "of": {"defect": "Cl on O's site", "site": ["O", "8f", 0.0513, 0.2801, 0.1012]}, "method": {"name": "HSE06 supercell at one k-point, with the atoms held where r²SCAN left them after a search in PBEsol, and corrected for its size", "program": "VASP 6.6.1, with our DFT code for the band gap and the permittivities, and pydefect 0.10.1 for the correction"}, "notes": ["VASP then ran HSE06 on three of the defect's structures and on the perfect cell, with the atoms held. Those are the states that were stable in r²SCAN or might become so, and the hybrid hasn't tested any other charge. The valence-band top is the perfect cell's highest level, moved by r²SCAN's step from its k-point to the true top, and the gap of 5.8 eV is HSE06's by our DFT code. These values leave out spin–orbit coupling, which hardly changes the ground state's gap.", "Only the nearest neighbours are listed, so longer bonds may be left out.", "The remaining notes are on the crystal's structure and ground state.", "The gap in r²SCAN is typically 20 to 30% too narrow, by our tests."], "caution": "Some of these results are doubtful; see the notes after them.", "values": {"host_band_gap_eV": 5.83, "stable_charges": [1, -1], "transition_levels": [{"charges": "+1/-1", "above_valence_band_eV": 4.4, "below_conduction_band_eV": 1.43}]}, "structure": {"cell": {"a": 16.746, "b": 5.24, "c": 8.133, "beta": 115.98}, "sites": [["Sr", "4e", 0, 0.6796, 0.25], ["Sn", "4c", 0.25, 0.25, 0], ["P", "8f", 0.1416, 0.2383, 0.258], ["O", "8f", 0.0513, 0.2801, 0.1012], ["O", "8f", 0.1416, 0.0197, 0.8544], ["O", "8f", 0.1584, 0.459, 0.3983], ["O", "8f", 0.2209, 0.2297, 0.2127]], "relaxed_in": "r²SCAN", "starting_structure": "a measured one from the Crystallography Open Database"}, "ground_state": {"method": "r²SCAN", "program": "our DFT code", "energy_above_hull_meV_per_atom": 0, "magnetic_order": "none"}, "notes_on_the_results": {"notes": ["Charges from +1 to −1 were calculated, in a supercell of 96 atoms whose images lie 9.7 Å apart. There, at one mean-value k-point, away from Γ, VASP relaxed 13 defect structures with PBEsol, and then, with r²SCAN, the best at each charge that the defect held. A relaxation stops, often at its first step in the second functional, once it is predicted to gain under 4 meV more in the first or 8 meV in the second, and that gain is counted. One that runs out of steps may have up to 50 meV left. The size correction (after Kumagai and Oba) uses a static permittivity of 6.5 to 9.5 by axis. Of three sites it is on the one that is lowest at a charge of +1, by 0.84 and 1.41 eV in PBEsol. Its other charges were started only there, and on another site its levels may differ. Of the four sites that O has, only three were calculated.", "As the Fermi level rises through the gap, the defect's charge goes from +1 to −1. (+1/−1) lies 4.40 eV above the valence-band top and 1.43 eV below the conduction-band bottom. It takes more than one electron at once (negative U), and there the charge 0 lies 0.38 eV higher.", "Counting from the valence-band top, the study from r²SCAN's energies, in the same gap, has (+1/−1) at 4.33 eV.", "At a charge of +1, it has 1 P at 2.05 Å, where O had 1 P at 1.51 Å, and lies 0.5 Å off the site. At a charge of −1, it has 3 Sr at 2.81 to 3.04 Å, 7 O at 2.82 to 3.31 Å and 3 P at 2.92 to 3.29 Å, where O had 1 P at 1.51 Å, 2 O at 2.50 to 2.92 Å and 2 Sr at 2.61 to 2.74 Å, and lies 1.4 Å off the site.", "HSE06 often makes so wide a gap too narrow, by a few tenths of an eV or, in the widest, by over 2 eV, so levels may lie further from one edge or both than is given, and one just inside the true gap may be missed."], "on_the_method": {"known_error": "Twenty donors' levels were 0.13 eV from measured ones on average, but the eight deeper than 0.1 eV were 0.3 off and the worst 1.2."}}, "run_times": {"this_property": ["Our DFT code, r²SCAN single point (24 atoms, 36 k-points): 17 s on 4 vCPUs (AMD EPYC).", "Our DFT code, HSE06 single point (24 atoms, 16 k-points): 40 s on 16 vCPUs (AMD EPYC).", "Our DFT code, r²SCAN single point with band energies (24 atoms, 72 k-points, bands at 4 k-points): 8 s on 16 vCPUs (AMD EPYC).", "Our DFT code, r²SCAN DFPT Γ-point phonons, permittivity and Born charges with their ground state (24 atoms, 36 k-points, further k-points of its own for the field's response): 44 s on 16 vCPUs (AMD EPYC).", "pydefect, finite-size charge corrections, 14 runs: 2 to 4 s each on 4 vCPUs, summing to 46 s.", "Its runs, timed or not, include those on the perfect crystal, and the semilocal search for the defect's structures."]}}